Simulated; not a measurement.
{"fragment": "HCO", "formula": "CHO", "covered_by": "hfac*, 2 in the cell, or 1.3 a nm²", "abbreviations": {"hfac": "hexafluoroacetylacetonate, C5HO2F6"}, "face": "Ru(0001)", "about": "Part of a network of reactions for the thermal atomic layer deposition of Ru on itself. The slab was cut from the crystal at rev-vdW-DF2's lattice (a = 2.711, c = 4.276 Å), and is 6.4 Å thick, with its lowest 50% of atoms held. In rev-vdW-DF2's tests of this slab with Cl, CO and an adatom, a finer k-mesh than the energies' moved an energy of adsorption by up to 0.01 eV (0.5%), a wider cell (where the site was the same) by 0.01 eV (0.6%), and more held layers by 0.07 eV (3.3%), where the percentages are of those energies' mean size.", "method": "Plane-wave PAW DFT in our DFT code. rev-vdW-DF2 made the structures and vibrations, from starts that learned potentials proposed, and r²SCAN+rVV10, optB88-vdW and RPBE are single points on those structures. optB88-vdW is close kin to rev-vdW-DF2, so their agreement shows little. RPBE has no dispersion, so it binds large fragments too weakly, to the slab and to each other. A star marks what is adsorbed. Energies are electronic, with no zero-point energy unless they say so. PET-MAD ran with D3 dispersion. The slab is Ru100, with its lowest 50 atoms held, in a cell of 1.59 nm² by 25 Å, with a dipole correction. Its k-mesh is 2×2 shifted for structures and 3×3 shifted for energies, which are extrapolated from a Gaussian smearing of 0.2 eV. Each energy had a search for lower electronic states. rev-vdW-DF2's also tested for a magnet, and the other methods have spin only where it found one. In a bond or a structure the slab's atoms are marked (s) and the layer's (l), and z is from the slab's highest atom under the layer alone. Atoms count as bonded within 1.22 times the sum of their covalent radii plus 0.1 Å, and hollows of different stacking aren't told apart. Wavenumbers are with the slab held still, so by the reduced mass the stretch of a bond to one of its atoms is too low, by up to about half where that atom is much the lighter. The layer is held still too, so the stretch of a heavy atom's bond to one of its light atoms can be several times too low. The layer's copies are spectators, and whatever the equation names is added to them. Every structure has that same count, which stay whole on the slab but are arranged anew, and its energy is taken against the layer alone, as its own search arranged it, which needn't be the lowest way. What is added can squeeze the spectators into the rest of a small cell, which can cost more than on a wide face at this coverage. Only a metal atom that is added, bare or in a complex, may bond to spectators, and not if one of its ligands is their like. Any other bond to one counts as another species, and so as another step. Whether such a layer would form, or last at a process's temperature, isn't tested here.", "the_layer_alone_in_rev-vdW-DF2": {"copies_by_their_bonds": {"C to 1 Ru (×2); C to 2 Ru; O to 2 Ru (×2)": 2}}, "known_errors": ["Against 9 binding energies of H, O and small molecules on Ru, Rh and Ir, derived from measurements, the mean absolute error was 0.33 eV (29% of the mean size) in rev-vdW-DF2, 0.49 (43%) in r²SCAN+rVV10, 0.33 (29%) in optB88-vdW and 0.29 (25%) in RPBE. In rev-vdW-DF2, all of them were too strong. RPBE's error is mostly that of NH₃ and two alkanes, which it binds too weakly or not at all. In rev-vdW-DF2, 7 differences between them of over 0.2 eV (0.61 on average) were 25% off, and 100% had the right sign. So rev-vdW-DF2 missed our pass mark (0.2 eV and 25%, with differences under 50% off and 85% right in sign). Trends between faces are barely tested. No measured case had a halogen, a precursor or a large ligand, or was on Mo or a compound.", "That check is of clean faces. Among spectators only two values were checked, water's binding among O on Ru and CO's barrier to burning among O on Rh (with 0.44 of a layer, against the measured 0.5), and the mean absolute error was 0.18 eV (20% of the mean size) in rev-vdW-DF2, 0.33 (37%) in r²SCAN+rVV10, 0.18 (21%) in optB88-vdW and 0.27 (30%) in RPBE. These are too few for a pass.", "A lower arrangement may exist. A fragment that is no step's reactant has seldom had such a start.", "Of 161 random states and tops on covered faces, a search twice as long from another seed found one lower by over 0.1 eV for 29 (18%), by 1.12 eV at most, and only a higher one for 25. It found one for 1 of the 2 that had none.", "In 14 random cases with no spin in the narrower cells, VASP's r²SCAN+rVV10 gave the saddles' heights over their two ends within 0.008 eV of this program's on average (1.0% of their mean size), and 0.04 eV at worst."], "search": "The learned potential PET-MAD relaxed 73 starts, and then 32 changes to the lowest. Some were set aside, as it broke up (6 starts); it bonded to a spectator (3 starts). Another learned potential relaxed the lowest again. DFT relaxed 4 of the proposed structures.", "reaction": "CH4(g) + H2O(g) → HCO* + 2.5 H2(g)", "its_energy_eV": {"covered": {"rev-vdW-DF2": 1.13, "r²SCAN+rVV10": 1.23, "optB88-vdW": 1.06, "RPBE": 1.89, "range": "0.83 eV, 63% of their mean size (0.17 eV without RPBE)", "signs": "agree"}, "clean": {"rev-vdW-DF2": 1.14, "r²SCAN+rVV10": 1.23, "optB88-vdW": 1.13, "RPBE": 1.88}}, "rise_from_the_clean_face_eV": {"rev-vdW-DF2": -0.01, "r²SCAN+rVV10": 0.0, "optB88-vdW": -0.07, "RPBE": 0.01, "range": "0.08 eV, of values near zero (0.07 eV without RPBE)", "signs": "too near zero to tell"}, "in_rev-vdW-DF2": {"bonded": "C to 1 Ru; O to 1 Ru", "bonded_on_the_clean_face": "C to 2 Ru; O to 2 Ru", "bonds_to_the_slab_Å": {"C1–Ru(s)": [1.99], "O3–Ru(s)": [2.13]}, "own_bonds_Å": {"C1–H2": 1.11, "C1–O3": 1.27}, "bader_charge_e": -0.37, "bader_charges_e": {"C1": 0.58, "H2": 0.09, "O3": -1.04}, "work_function_eV": {"the_layer_alone": 5.59, "with_it": 5.51}, "wavenumbers_cm-1": "90 214 221 366 519 759 1212 1345 2851", "to_the_nearest_spectators_Å": ["O3–F(l) 2.97", "C1–F(l) 3.11"], "structure_Å": "C1 0.00 0.00 1.80; H2 0.28 -0.54 2.73; O3 -0.66 1.07 1.96; Ru(s) 0.48 -0.68 -0.01; Ru(s) -0.86 1.67 -0.08; F(l) -3.17 2.50 2.65; F(l) -2.67 -1.37 2.61"}, "notes": ["Some of the clean face's values are from a cell of another width."], "doubts": ["Some of these results are doubtful; see the notes after them."], "notes_on_the_results": {"doubts": ["In rev-vdW-DF2 2 of 5 starts of HCO* on the clean face didn't stay as they were. The lowest of those became CO* + H*, 1.00 eV below the given state, which may be short-lived."]}, "run_times": ["a search for a fragment's layers with the learned potential PET-MAD (212 atoms): 6,185 s on 16 vCPUs (AMD EPYC).", "anneals by molecular dynamics, and relaxations with a learned potential, and not DFT (128 atoms): 89 s on one shared H100.", "relaxations with a learned potential, and not DFT, 2 runs (128 to 131 atoms): 2 s each on one shared H100.", "rev-vdW-DF2 relaxation of a slab in our DFT code, 8 runs (128 to 131 atoms): 163 to 399 s each on 16 vCPUs (AMD EPYC, Intel Xeon).", "a run of our DFT code that needed more memory (128 atoms): 363 s on 16 vCPUs (AMD EPYC).", "rev-vdW-DF2 single point on a slab in our DFT code, with a search for lower electronic states (128 atoms): 447 s on 32 vCPUs (AMD EPYC).", "a search for a fragment's poses with the learned potential PET-MAD (103 atoms): 257 s on 16 vCPUs (AMD EPYC).", "a search for a fragment's poses among spectators with the learned potential PET-MAD (131 atoms): 496 s on 16 vCPUs (Intel Xeon).", "rev-vdW-DF2 single point on a slab in our DFT code, with a search for lower electronic states, 4 runs (128 to 131 atoms): 69 to 1,633 s each on 16 vCPUs (AMD EPYC, Intel Xeon).", "r²SCAN+rVV10 single point on a slab in our DFT code, with a search for lower electronic states, 2 runs (128 to 131 atoms): 433 to 574 s each on 16 vCPUs (AMD EPYC, Intel Xeon).", "optB88-vdW single point on a slab in our DFT code, with a search for lower electronic states, 2 runs (128 to 131 atoms): 141 to 447 s each on 16 vCPUs (AMD EPYC, Intel Xeon).", "RPBE single point on a slab in our DFT code, with a search for lower electronic states, 2 runs (128 to 131 atoms): 119 to 179 s each on 16 vCPUs (AMD EPYC, Intel Xeon).", "rev-vdW-DF2 force constants of an adsorbate by finite differences in our DFT code (131 atoms): 2,076 s on 16 vCPUs (Intel Xeon)."]}